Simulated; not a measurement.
{"formula": "Mn12Zn4CN3", "space_group": "P4/mmm", "property": "magnetic moments under pressure", "method": {"name": "r²SCAN, from cells of slightly less and more volume with the shape and atoms relaxed, at 0 K", "program": "dft", "known_error": "In our tests of r²SCAN on three strongly magnetic metals, the net moment's fall with pressure was within 12% of the measured one in two of them, but three times too small in YFe₂, and in 29 crystals whose d ln m/d ln V was 1 or more, another meta-GGA found no magnetic order in half, and typically differed by a factor of two in the rest."}, "notes": ["r²SCAN can give V, Cr or Mn moments that are too large, or that the real metal lacks, and may then make it far too soft. In one test, on ten metals in which a third or more of the atoms were of those elements and had at least 1 μB, three bulk moduli were 24 to 43% below the measured ones, and the rest within 18%.", "The remaining notes are on the crystal's structure and ground state.", "r²SCAN can give a metal moments that are too large, or that the real one lacks, and can choose the wrong order.", "r²SCAN's large moments on Mn made several metals' volumes over 5% too large in our tests."], "caution": "The crystal's structure or ground state is in some doubt; see the notes after the results.", "structure": {"cell": {"a": 3.982, "c": 15.638}, "sites": [["Mn", "2e", 0, 0.5, 0.5], ["Mn", "2f", 0, 0.5, 0], ["Mn", "2g", 0, 0, 0.1256], ["Mn", "2g", 0, 0, 0.3749], ["Mn", "4i", 0, 0.5, 0.2466], ["Zn", "2h", 0.5, 0.5, 0.1194], ["Zn", "2h", 0.5, 0.5, 0.3748], ["C", "1a", 0, 0, 0], ["N", "1b", 0, 0, 0.5], ["N", "2g", 0, 0, 0.2485]], "relaxed_in": "r²SCAN", "starting_structure": "a calculated one from the Materials Project"}, "values": {"log_moment_slope_with_log_volume": 0.7, "hydrostatic_bulk_modulus_GPa": 125}, "ground_state": {"method": "r²SCAN", "program": "dft", "energy_above_hull_meV_per_atom": 0, "magnetic_order": "ferrimagnetic", "kind_of_order_is_decided_in_this_method": false}, "notes_on_the_results": {"notes": ["With 2% less and more volume (steps of 0.02 in ln V), and the shape and atoms relaxed, in the same magnetic order, the pressure changes by +2.60 and −2.41 GPa, which is a bulk modulus of 125 GPa. Each 1% of volume changes a by 0.34% and c by 0.32%.", "The integral of the spin density's size, which is 2.24 μB per atom, changes by −1.44% when squeezed and by +1.35% when stretched, so d ln m/d ln V is 0.70. The net moment changes by −0.053 and +0.114 μB per formula unit.", "The remaining notes are on the crystal's structure and ground state.", "The magnetic order is undecided, since the lowest states are too close to rank with confidence."]}, "run_times": {"this_property": ["r²SCAN relaxation in a fixed cell, 5 runs (20 atoms, 392 k-points, spin-polarised): from 35 s (4 steps) to 88 s (5 steps) on 16 vCPUs, summing to 5.2 min."]}}